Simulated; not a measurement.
{"fragment": "Al(C2H5)F2", "formula": "AlC2H5F2", "face": "RuAl(100)", "about": "Part of a network of reactions for the thermal atomic layer deposition of RuAl on itself. The slab was cut from the crystal at rev-vdW-DF2's lattice (a = 2.993 Å), and is 8.8 Å thick, with its lowest 57% of atoms held and Al outermost. In rev-vdW-DF2 it had the lowest surface energy of 8 endings of 5 low-index faces that aren't polar, each in its smallest cell, at chemical potentials midway between those of the film's equilibria with its two neighbouring solids. In rev-vdW-DF2's tests of this slab with Cl, CO and an adatom, a finer k-mesh than the energies' moved an energy of adsorption by up to 0.02 eV (0.9%), a wider cell (where the site was the same) by 0.02 eV (0.9%), and more held layers by 0.02 eV (1.2%), where the percentages are of those energies' mean size.", "method": "Plane-wave PAW DFT. rev-vdW-DF2 made the structures and vibrations, from starts that learned potentials proposed, and r²SCAN+rVV10, optB88-vdW and RPBE are single points on those structures. optB88-vdW is close kin to rev-vdW-DF2, so their agreement shows little, and RPBE has no dispersion, so it binds large fragments too weakly. A star marks what is adsorbed. Each fragment is alone in its cell on a clean face, where a film that grows is crowded and rough. Energies are electronic, with no zero-point energy unless they say so. The slab is Al48Ru36, with its lowest 48 atoms held, in a cell of 1.07 nm² by 27.5 Å, with a dipole correction. Its k-mesh is 2×2 shifted for structures and 3×3 for energies, which are extrapolated from a Gaussian smearing of 0.2 eV. Each energy had a search for lower electronic states. rev-vdW-DF2's also tested for a magnet, and the other methods have spin only where it found one. Free molecules and solids were relaxed in rev-vdW-DF2 too, in cells and meshes of their own, and each method has one cutoff for them and the slab. Atoms count as bonded within 1.22 times the sum of their covalent radii plus 0.1 Å, and hollows of different stacking aren't told apart. Wavenumbers are with the slab held still, so by the reduced mass the stretch of a bond to one of its atoms is too low, by up to about half where that atom is much the lighter.", "search": "The learned potential PET-MAD relaxed 112 starts, which were made by docking it at random sites. It then tried 96 changes to the lowest. Another learned potential relaxed 144 more starts. DFT relaxed 5 of the proposed structures.", "known_errors": ["Against 9 binding energies of H, O and small molecules on Ru, Rh and Ir, derived from measurements, the mean absolute error was 0.33 eV (29% of the mean size) in rev-vdW-DF2, 0.49 (43%) in r²SCAN+rVV10, 0.33 (29%) in optB88-vdW and 0.29 (25%) in RPBE. In rev-vdW-DF2, all of them were too strong. RPBE's error is mostly that of NH₃ and two alkanes, which it binds too weakly or not at all. In rev-vdW-DF2, 7 differences between them of over 0.2 eV (0.61 on average) were 25% off, and 100% had the right sign. So rev-vdW-DF2 missed our pass mark (0.2 eV and 25%, with differences under 50% off and 85% right in sign). Trends between faces are barely tested. No measured case had a halogen, a precursor or a large ligand, or was on Mo or a compound.", "In all 26 whole reactions that were checked against tabulated enthalpies (of metal halides, carbonyls and RuO₄), all four methods put the way from the gaseous precursor to the film too far uphill, by a mean 1.6 to 1.9 eV a molecule (47% to 57% of the mean size). Their spread doesn't show this error, and how it's shared among the steps is unknown.", "A random 75 early fragments were searched again, about three times as hard and from another seed. In rev-vdW-DF2 that found a state over 0.1 eV lower (3% of a mean formation energy) in 6 of them, by at most 0.8 eV. The larger ones among them had had about 50 to 65 starts on PET-MAD, where later ones have 112."], "adsorption_energy_eV": {"reaction": "Al(C2H5)F2(g) → Al(C2H5)F2*", "rev-vdW-DF2": -2.5, "r²SCAN+rVV10": -2.81, "optB88-vdW": -2.58, "RPBE": -1.71, "range": "1.10 eV, 46% of their mean size (0.31 eV without RPBE)", "signs": "agree"}, "formation_energy_eV": {"reaction": "Al(solid) + 2 CH4(g) + 2 HF(g) → Al(C2H5)F2* + 2.5 H2(g)", "rev-vdW-DF2": -3.75, "r²SCAN+rVV10": -3.93, "optB88-vdW": -4.13, "RPBE": -2.65, "range": "1.48 eV, 41% of their mean size (0.38 eV without RPBE)", "signs": "agree"}, "desorption": {"about": "Whole, by detailed balance with an ideal gas, assuming that every collision sticks with no barrier, on 15 sites a nm². It may react sooner. The adsorbate's atoms vibrate harmonically on a rigid slab, with imaginary modes and those under 50 cm⁻¹ raised to that, which understates the entropy of what is loosely bound.", "°C": [200, 300, 400], "rev-vdW-DF2_zero_point_change_on_adsorbing_eV": 0.01, "free_energy_of_adsorption_at_10_Pa_eV": {"rev-vdW-DF2": [-1.08, -0.8, -0.51], "r²SCAN+rVV10": [-1.39, -1.1, -0.82], "optB88-vdW": [-1.16, -0.88, -0.59], "RPBE": [-0.29, 0.0, 0.28]}, "log10_rate_constant_per_s": {"rev-vdW-DF2": [-7.6, -3.1, 0.0], "r²SCAN+rVV10": [-10.9, -5.8, -2.3], "optB88-vdW": [-8.5, -3.8, -0.6], "RPBE": [0.8, 3.9, 6.0], "range": [11.7, 9.7, 8.3], "range_without_RPBE": [3.3, 2.7, 2.3]}}, "in_rev-vdW-DF2": {"bonded": "Al to 4 Al and 1 Ru; F to 1 Al (×2)", "bonds_to_the_slab_Å": {"Al1–Ru(s)": [2.59], "Al1–Al(s)": [2.69, 2.71, 2.94, 2.96], "F9–Al(s)": [1.88], "F10–Al(s)": [1.88]}, "own_bonds_Å": {"Al1–C2": 1.97, "C2–C5": 1.54, "Al1–F9": 1.84, "Al1–F10": 1.84}, "bader_charge_e": -0.47, "bader_charges_e": {"Al1": 2.19, "C2": -0.65, "C5": 0.02, "F9": -0.96, "F10": -0.95}, "work_function_eV": {"clean": 3.36, "with_it": 3.67}, "d_band_centre_of_the_bonded_atoms_when_clean_eV": -1.24, "largest_move_of_a_slab_atom_Å": 0.43, "wavenumbers_cm-1": "53 71 92 123 136 159 200 214 240 284 329 365 466 495 599 608 892 928 981 1174 1208 1355 1390 1431 1454 2875 2902 2932 2946 2978", "poses_and_their_eV_above_it_on_the_structures_mesh": [["Al to 4 Al and 1 Ru; F to 1 Al (×2)", 0.0], ["Al to 4 Al and 1 Ru; F to 1 Al (×2)", 0.04]], "structure_Å": "Al1 0.00 0.00 1.76; C2 -1.01 0.66 3.32; H3 -0.58 0.17 4.21; H4 -2.06 0.32 3.27; C5 -0.97 2.19 3.50; H6 0.06 2.57 3.58; H7 -1.44 2.71 2.64; H8 -1.52 2.53 4.39; F9 0.26 -1.81 1.99; F10 1.76 0.48 2.00; Ru(s) -0.13 0.11 -0.83; Al(s) 2.10 0.56 0.15; Al(s) -2.35 -0.33 0.02; Al(s) 0.31 -2.14 0.14; Al(s) -0.58 2.32 0.01"}, "run_times": ["a search for a fragment's poses with the learned potential PET-MAD (94 atoms): 529 s on 16 vCPUs (AMD EPYC).", "relaxations with a learned potential, and not DFT (94 atoms): 19 s on one shared H100.", "rev-vdW-DF2 relaxation of a slab, 6 runs (84 to 94 atoms): 28 to 410 s each on 16 vCPUs (AMD EPYC, Intel Xeon).", "rev-vdW-DF2 single point on a slab, with a search for lower electronic states, 3 runs (84 to 94 atoms): 16 to 398 s each on 16 vCPUs (AMD EPYC, Intel Xeon).", "r²SCAN+rVV10 single point on a slab, with a search for lower electronic states, 2 runs (84 to 94 atoms): 105 to 147 s each on 16 vCPUs (AMD EPYC).", "optB88-vdW single point on a slab, with a search for lower electronic states, 2 runs (84 to 94 atoms): 30 to 43 s each on 16 vCPUs (AMD EPYC).", "RPBE single point on a slab, with a search for lower electronic states, 2 runs (84 to 94 atoms): 25 to 46 s each on 16 vCPUs (AMD EPYC).", "rev-vdW-DF2 force constants of an adsorbate by finite differences in the DFT code, 2 runs (94 atoms): 429 to 1,121 s each on 16 vCPUs (AMD EPYC, Intel Xeon)."]}